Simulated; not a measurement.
{"material": "amorphous Co₇₉P₁₁Nb₁₀", "nominal_atomic_percent": {"Co": 79.0, "Nb": 10.0, "P": 11.0}, "how_its_cells_were_made": "The learned potential PET-OMat-S 1.0 cooled 4 melts of about 100 atoms (starting temperature 1900 to 2100 K) at 20 to 23 K/ps, with its pressure corrected to DFT's, to 45% of their starting temperature, and then to 300 K in a few ps. VASP, in r²SCAN at one k-point, with collinear spin from a ferromagnetic start, then relaxed each glass's atoms and volume at 0 K. So fast a quench leaves more disorder than a real glass has, and the composition may really crystallise or unmix.", "cell": "Number 3 of 4. One cell's values scatter about the glass's.", "atoms_in_the_cell": {"Co": 79, "Nb": 10, "P": 11}, "structure": {"method": "A learned potential's quench, relaxed in r²SCAN by VASP.", "cubic_cell_side_angstrom": 10.494, "positions_angstrom": {"Co": [[5.05, 4.35, 7.36], [5.39, 7.12, 2.8], [5.83, 2.76, 5.42], [3.94, 1.0, 4.92], [3.84, 4.98, 2.04], [1.87, 8.15, 9.49], [2.91, 3.7, 8.05], [6.74, 1.32, 1.59], [6.91, 5.62, 6.86], [4.73, 2.88, 0.94], [0.81, 2.77, 9.38], [4.34, 1.61, 7.38], [3.05, 7.27, 2.44], [4.55, 0.99, 2.29], [8.2, 7.86, 9.24], [8.73, 9.59, 7.68], [9.86, 8.63, 3.24], [1.69, 9.08, 3.34], [6.63, 8.42, 7.11], [0.12, 0.35, 4.1], [2.24, 6.15, 0.26], [8.96, 8.3, 1.15], [9.43, 5.02, 6.38], [1.07, 0.56, 9.81], [5.8, 9.08, 9.31], [6.68, 7.63, 0.74], [3.37, 6.15, 8.55], [7.51, 5.24, 2.9], [7.87, 1.15, 6.13], [6.67, 0.43, 8.11], [9.76, 6.21, 2.13], [4.13, 9.33, 3.1], [5.89, 3.24, 3.03], [10.22, 6.73, 10.23], [3.64, 2.97, 3.35], [8.14, 5.79, 0.34], [8.59, 7.31, 6.7], [0.93, 7.96, 1.31], [0.81, 6.36, 5.91], [2.19, 9.95, 5.53], [7.22, 3.49, 1.02], [4.23, 7.41, 0.23], [10.36, 2.17, 2.63], [6.76, 9.34, 2.54], [9.39, 1.28, 8.43], [5.19, 0.79, 10.22], [4.81, 7.01, 6.58], [3.19, 7.61, 4.81], [0.77, 9.84, 7.75], [1.21, 4.0, 6.19], [2.98, 5.59, 6.36], [9.82, 2.47, 5.67], [10.4, 7.66, 7.97], [6.83, 6.94, 4.94], [9.08, 3.7, 9.76], [7.37, 2.02, 9.66], [9.14, 6.63, 4.54], [1.62, 2.29, 4.46], [7.76, 3.28, 7.37], [2.41, 4.92, 4.17], [3.17, 1.88, 9.61], [9.59, 1.61, 0.43], [4.28, 9.54, 6.69], [6.3, 0.67, 3.95], [5.49, 8.76, 4.82], [0.13, 8.64, 5.62], [7.62, 4.37, 5.04], [0.32, 10.28, 1.58], [6.76, 4.32, 9.31], [3.5, 3.28, 5.75], [5.86, 5.39, 1.11], [0.96, 7.0, 3.78], [2.19, 7.95, 7.03], [8.7, 0.2, 2.49], [4.39, 4.68, 9.97], [8.66, 5.65, 8.5], [10.16, 9.26, 9.86], [0.44, 4.41, 0.79], [3.03, 10.26, 8.57]], "Nb": [[5.99, 6.58, 8.99], [8.13, 2.31, 3.71], [2.82, 9.91, 0.74], [5.0, 5.19, 4.59], [8.12, 9.43, 4.91], [10.38, 4.39, 3.98], [0.93, 5.38, 8.47], [2.01, 2.22, 1.41], [7.79, 10.19, 10.48], [1.71, 1.65, 7.09]], "P": [[2.34, 4.04, 10.19], [10.0, 0.33, 6.22], [9.12, 3.95, 1.82], [3.94, 8.22, 8.53], [5.31, 2.7, 8.99], [5.82, 0.43, 6.04], [5.24, 9.38, 1.0], [1.52, 5.56, 2.26], [10.07, 3.36, 7.68], [7.8, 7.44, 2.91], [2.47, 0.6, 3.25]]}}, "density": {"method": "The volume that VASP's r²SCAN gave after the learned potential's quench.", "known_error": "Against 31 measured amorphous metals it was 3% high on average, and its root-mean-square error in a change was 9%.", "g_per_cm3": 8.52}}